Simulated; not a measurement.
{"formula": "KCu2MnCl6", "space_group": "C2/c", "property": "orbital make-up of the electronic states", "method": {"name": "r²SCAN+U+rVV10 (U = 1.7 eV on Mn), with Löwdin's projections of the states", "program": "our DFT code", "known_error": "In our tests on eleven compounds of Cr to Ni, VASP's U, which acts on other orbitals than our DFT code's, gave the d states 1 to 9 points more of the valence edge, in one made the lowest empty state another band's, and moved the d states' centre up by up to 0.4 eV and the anion's p down by up to 0.6 in the five where those were compared, while another choice of orbitals often changes a share by 10 to 60% of itself."}, "notes": ["Our DFT code projects the states on free atoms' orbitals, made orthogonal by Löwdin's method, and our own script averages over energy, so counts and shares are approximate.", "A shell's centre is the mean energy of the middle 80% of its filled states, over all its element's atoms, and its marks are the means around their 10% and 90% points. Its count includes its share of the bonds, so a formally empty shell has one too.", "Energies are from the Fermi level, and states are counted down to −12 eV, or −17 for K 3p and Cl 3p. A shell may have gaps between its marks, so its centre is a mean and needn't be a level. Weight in a distant band can pull a mark far out, and the centre too.", "The U lowers the filled states of the shell that it acts on and raises the empty ones, so these figures depend on its size.", "Densities of states are of both spins, and are converged to about 5%, except beside narrow peaks and in dips. Those at the Fermi level are averaged over about 0.1 eV, so beside a steep edge they take in its tail.", "The empty d shell of K isn't projected on, though those of Ca, Sr and Ba are. So the other atoms' figures take in part of that weight, and can read up to about a fifth higher than they would beside one of those three.", "The rest of the states lies in shells that aren't named, such as most elements' outer s, or in no orbital, as between the atoms. Most metals' empty p shells aren't projected on, so their neighbours' counts and shares take in part of that weight.", "The remaining notes are on the crystal's structure and ground state.", "r²SCAN binds monovalent Cu in halides too weakly against divalent Cu and the metal, by 0.3 to 0.5 eV for each Cu atom in our tests against measurement. So it makes the real CuCl, CuBr and CuI unstable, and halides with less Cu too stable.", "r²SCAN+U+rVV10 can choose the wrong magnetic order, or give one to a crystal that really has none."], "caution": "The crystal's structure or ground state is in some doubt; see the notes after the results.", "structure": {"cell": {"a": 12.923, "b": 11.226, "c": 7.416, "beta": 112.41}, "sites": [["K", "4e", 0, 0.1739, 0.25], ["Cu", "8f", 0.1821, 0.457, 0.2059], ["Mn", "4e", 0, 0.8212, 0.25], ["Cl", "8f", 0.1223, 0.0525, 0.6599], ["Cl", "8f", 0.1242, 0.2799, 0.0195], ["Cl", "8f", 0.1425, 0.4074, 0.4668]], "relaxed_in": "r²SCAN+U+rVV10 (U = 1.7 eV on Mn)", "starting_structure": "a calculated one from the Alexandria database"}, "values": {"filled_shells": {"K 3p": {"electrons_per_atom": 6.0, "centre_eV": -12.77, "lower_mark_eV": -12.8, "upper_mark_eV": -12.7}, "Cu 3d": {"electrons_per_atom": 9.6, "centre_eV": -1.62, "lower_mark_eV": -3.8, "upper_mark_eV": -0.6}, "Mn 3d": {"electrons_per_atom": 5.2, "centre_eV": -3.76, "lower_mark_eV": -5.2, "upper_mark_eV": -1.9}, "Cl 3p": {"electrons_per_atom": 5.6, "centre_eV": -3.35, "lower_mark_eV": -5.1, "upper_mark_eV": -1.3}}, "states_at_the_fermi_level_per_eV_per_atom": 0.68, "mean_states_per_eV_per_atom_in_ranges_from_the_fermi_level": {"−1.5 to 0 eV": 1.03, "−0.3 to 0 eV": 0.34, "0 to 0.3 eV": 0.32, "0 to 1.5 eV": 0.065}, "shares_at_the_fermi_level_percent": {"Cu 3d": 65, "Cl 3p": 30, "Mn 3d": 1, "the rest": 4}, "states_at_the_fermi_level_per_eV_per_atom_of_its_element": {"Cu 3d": 2.21, "Mn 3d": 0.099, "Cl 3p": 0.34}}, "ground_state": {"method": "r²SCAN+U+rVV10", "program": "our DFT code", "energy_above_hull_meV_per_atom": 95, "magnetic_order": "ferrimagnetic"}, "notes_on_the_results": {"notes": ["Within 1.5 eV of the Fermi level the density of states, per eV and atom and averaged over about 0.1 eV, is highest (1.88) at −1.00 eV. It stays above half of that from −1.83 to −0.73 eV, which reaches beyond those 1.5 eV. Within 1.5 eV of the Fermi level it is lowest (0.000) at the upper end of that range.", "The remaining notes are on the crystal's structure and ground state.", "The electrons with a U may settle in several states, and this is the lowest that a search found in this cell.", "The crystal comes out as a metal with its U, which suits insulators: a U favours moments, and an order of charges or orbitals that would open a gap can be missed."]}, "run_times": {"this_property": ["Our DFT code, r²SCAN+U+rVV10 single point with density of states (20 atoms, 5×5×5 k-mesh, 640-point k-mesh for the density of states, spin-polarised): 7.8 min on 16 vCPUs (Intel Xeon)."]}}